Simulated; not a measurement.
{"material": "amorphous SiO₂/largely crystalline HfO₂ with an oxide layer of 75% Ga and 25% C", "family": "dipole layers between amorphous silica and largely crystalline hafnia", "design": {"dopant": "C", "codopant": "Ga", "share": 75}, "added_cations_1e14_per_cm2": {"C": 1.81, "Ga": 5.44}, "method": "Learned potentials made this structure. NEP89 quenched the two films, and PET-MAD relaxed them, and then, with every mass set to 25 u, melted the middle of the stack at 5000 K, held it at 3200 K for 4.5 ps, cooled it to 1400 K in 9 ps and then to 100 K, and relaxed it. r²SCAN at 500 eV (PAW, Γ point, dipole correction) then relaxed it for up to 12 steps, towards 0.12 eV/Å. Atoms tagged 0 stayed where the potentials put them, and those tagged 2 moved as one body. The undoped stacks' and crystalline oxides' values were calculated beforehand in the DFT code, with the same PAW files. A threshold shift is the vacuum step of a blank, which is the same stack with a layer of HfO₂, less this stack's. In trials with C alone, no chain of bonds joined the silica to the hafnia in 12 of 16 cells. The shift of such a cell is that of two separate faces with the oxide between them, and not of a bonded gate stack. About half of the carbon was free CO₂.", "check_against_measurements": "This method missed its check: for six elements, differences between mean shifts were 0.32 V off, where 0.25 was allowed and predicting no change gives 0.44. That supports a large change's direction, and not its size. The other quantities are unchecked. No measured shift was compared for C. No measured shift was compared for Ga.", "limits": "There is no silicon channel, gate metal or fixed charge, and the layer was put at the interface by hand. The potentials have no explicit long-range electrostatics. PET-MAD's energies favour large dipoles more than r²SCAN's do, so it probably exaggerates differences between layers. The slab's free faces can set its gap. The melt's height is fixed by an assumed volume for each oxide, which the added thickness mostly repeats.", "note": "This is one small glass. Its step scatters from glass to glass by 0.6 to 1.2 V, depending on the layer, so only the mean of many is a prediction. A state's shares are as the DFT code divides it among the atoms, and another division would give other shares.", "zero_of_the_shifts": "The blank only adds HfO₂ to HfO₂, which should shift nothing, yet its vacuum step lies 0.26 ± 0.05 V from that of the stack with no layer, for an unknown cause. So the zero of these shifts is unsure by about that much, and those from the blank were mostly more negative than the measured ones.", "threshold_shift_of_all_cells_V": {"mean": 0.051, "standard_error": 0.082, "cells": 126, "mean_from_the_stack_with_no_layer": 0.314}, "r2SCAN": {"vacuum_step_hafnia_less_silica_eV": -0.922, "slab_gap_eV": 4.3, "highest_filled_state_shares": {"O": 0.95, "Si": 0.0, "Hf": 0.05, "C": 0.0, "Ga": 0.0}, "lowest_empty_state_shares": {"O": 0.57, "Si": 0.05, "Hf": 0.07, "C": 0.02, "Ga": 0.29}, "threshold_shift_V": -1.081, "largest_force_left_eV_per_angstrom": 0.087, "dopants": {"C": {"effective_coordination_number": 2.96, "oxygen_bond_angstrom": 1.279, "share_of_its_oxygens_on_Si": 0.17, "share_of_its_oxygens_on_Hf": 0.17}, "Ga": {"effective_coordination_number": 3.75, "oxygen_bond_angstrom": 1.836, "share_of_its_oxygens_on_Si": 0.42, "share_of_its_oxygens_on_Hf": 0.37}}, "Si_O_Si_bridges": 44, "oxygens_on_one_Si": 8, "O_O_bonds": 0}, "structure_from_the_learned_potentials": {"cell_angstrom": [10.5, 10.5, 30.0], "elements": "O O Si O Si Si Si O O O O Si O O O O O O O Si O Si O Si O Si Si O O Si O Si O O O O O Si O O Si O Si Si O O Si O O O O Si Si O O O Si O Si O O O O O O O O Si O Si Si O Hf O O Hf O Hf O O Hf O Hf O O O O O Hf Hf O O Hf O O O O Hf O O Hf O O O O O O O Hf Hf O O O O Hf O Hf O Hf Hf O O Hf Hf Hf O O Hf O O Hf O Hf O O O O Hf O Hf O O O O C Ga Ga O O O C O O Ga O O Ga O O O O Ga O Ga O", "tags": "011100011011011010010101011011011011110001000101111110110001100010011101221111111222212112211211212112111122122121222221122211212222211122112121111111111111111111111", "positions_angstrom": [[1.367, 3.552, 9.388], [1.456, 5.453, 11.22], [6.856, 4.921, 9.944], [4.953, 4.528, 12.963], [2.68, 0.043, 7.592], [1.785, 3.06, 7.891], [7.221, 2.867, 6.276], [6.692, 1.049, 14.218], [6.66, 8.561, 11.506], [1.906, 1.447, 7.824], [6.866, 0.598, 11.6], [5.18, 8.466, 12.141], [5.672, 4.278, 8.98], [10.309, 3.289, 16.561], [5.178, 7.151, 13.074], [3.459, 10.0, 8.939], [4.986, 1.69, 16.902], [0.466, 3.497, 6.966], [2.461, 7.602, 8.918], [0.375, 4.63, 15.921], [6.526, 1.433, 5.875], [1.136, 8.452, 13.833], [8.234, 2.994, 7.628], [7.532, 9.803, 10.917], [9.153, 5.465, 6.899], [5.865, 5.769, 12.548], [7.899, 2.031, 14.753], [6.089, 9.77, 7.109], [9.064, 9.759, 11.345], [5.894, 0.768, 12.863], [8.081, 5.749, 9.217], [10.442, 8.93, 11.175], [3.002, 3.115, 13.671], [5.876, 3.805, 6.489], [0.89, 4.293, 14.428], [0.934, 9.276, 12.404], [5.994, 5.91, 10.93], [1.774, 3.901, 10.894], [10.291, 7.312, 8.212], [7.688, 7.738, 7.687], [4.943, 3.433, 7.8], [0.998, 3.003, 12.011], [8.811, 6.591, 8.019], [9.366, 3.856, 6.746], [3.839, 0.305, 6.445], [3.954, 8.47, 11.086], [5.399, 0.698, 6.841], [3.367, 3.593, 11.073], [9.671, 5.027, 12.363], [7.301, 5.429, 13.204], [5.041, 9.816, 13.149], [0.282, 6.163, 12.096], [8.258, 4.283, 12.52], [5.242, 8.067, 8.899], [7.595, 3.922, 11.044], [0.934, 6.875, 13.393], [3.756, 8.474, 9.47], [8.5, 3.417, 5.357], [6.584, 8.789, 8.276], [4.885, 1.911, 12.425], [10.092, 7.339, 11.209], [1.533, 9.385, 7.296], [3.312, 3.668, 7.589], [7.314, 9.8, 9.325], [9.07, 1.049, 15.336], [0.505, 9.265, 9.689], [5.182, 1.82, 8.032], [1.392, 2.966, 13.596], [8.376, 2.963, 13.47], [4.067, 3.287, 12.502], [1.046, 8.33, 8.475], [2.627, 8.647, 14.409], [8.392, 9.631, 23.109], [4.894, 0.566, 24.636], [6.672, 3.734, 18.874], [1.338, 0.067, 19.151], [1.408, 9.351, 20.927], [4.87, 5.348, 19.34], [8.297, 9.323, 20.87], [4.904, 9.361, 20.944], [10.11, 2.634, 20.532], [10.14, 5.499, 22.827], [1.388, 4.38, 23.113], [3.142, 0.243, 22.824], [3.141, 5.49, 22.818], [8.378, 1.515, 20.802], [10.142, 0.248, 22.816], [2.997, 3.917, 18.95], [1.315, 5.351, 19.339], [6.642, 6.966, 24.209], [1.39, 0.565, 24.637], [3.143, 6.407, 19.01], [4.8, 0.049, 19.315], [1.388, 3.007, 24.587], [1.37, 6.807, 20.766], [10.15, 4.052, 19.146], [4.887, 3.008, 24.591], [8.448, 5.311, 19.336], [3.14, 2.964, 22.631], [2.952, 2.477, 16.306], [6.651, 2.539, 20.546], [8.389, 5.819, 24.643], [4.867, 4.671, 17.176], [1.444, 4.089, 20.982], [5.453, 8.671, 15.957], [1.356, 1.521, 20.69], [10.141, 8.222, 22.63], [6.641, 8.22, 22.626], [6.61, 7.854, 20.517], [10.142, 6.969, 24.215], [4.892, 5.817, 24.632], [4.859, 6.828, 20.801], [10.142, 2.972, 22.629], [4.885, 4.072, 20.906], [3.142, 6.964, 24.206], [3.142, 8.216, 22.622], [10.143, 1.715, 24.211], [6.643, 0.247, 22.819], [6.642, 1.713, 24.214], [3.08, 2.607, 20.517], [6.34, 8.962, 18.787], [8.393, 0.565, 24.637], [1.391, 9.63, 23.108], [3.142, 1.713, 24.215], [10.146, 7.929, 20.505], [6.613, 6.336, 19.063], [8.391, 8.26, 24.582], [3.103, 7.935, 20.478], [4.891, 8.258, 24.58], [8.394, 3.007, 24.585], [4.891, 4.376, 23.112], [6.642, 5.495, 22.821], [8.392, 4.382, 23.114], [3.122, 1.211, 18.944], [10.128, 6.509, 18.957], [8.394, 6.803, 20.763], [1.394, 8.259, 24.581], [4.893, 9.63, 23.108], [4.846, 1.526, 20.761], [8.456, 0.046, 19.235], [1.394, 5.818, 24.638], [0.959, 1.614, 14.278], [6.636, 2.968, 22.634], [8.248, 5.267, 17.228], [8.679, 6.15, 16.448], [3.136, 4.128, 17.1], [0.305, 1.681, 15.952], [8.275, 9.755, 17.204], [7.296, 3.01, 15.862], [6.628, 1.031, 19.025], [3.881, 1.574, 16.252], [0.719, 0.19, 16.94], [8.291, 4.056, 20.96], [4.144, 9.349, 15.008], [3.616, 0.566, 15.539], [9.792, 5.905, 15.77], [6.133, 3.283, 17.154], [8.118, 7.269, 16.245], [1.603, 5.137, 16.921], [10.436, 8.789, 14.853], [10.049, 1.263, 18.985], [9.748, 9.802, 16.131], [3.115, 9.247, 18.949], [6.866, 8.559, 17.013], [10.184, 9.248, 19.03]]}, "structure_after_r2SCAN": {"cell_angstrom": [10.5, 10.5, 30.0], "elements": "O O Si O Si Si Si O O O O Si O O O O O O O Si O Si O Si O Si Si O O Si O Si O O O O O Si O O Si O Si Si O O Si O O O O Si Si O O O Si O Si O O O O O O O O Si O Si Si O Hf O O Hf O Hf O O Hf O Hf O O O O O Hf Hf O O Hf O O O O Hf O O Hf O O O O O O O Hf Hf O O O O Hf O Hf O Hf Hf O O Hf Hf Hf O O Hf O O Hf O Hf O O O O Hf O Hf O O O O C Ga Ga O O O C O O Ga O O Ga O O O O Ga O Ga O", "tags": "011100011011011010010101011011011011110001000101111110110001100010011101221111111222212112211211212112111122122121222221122211212222211122112121111111111111111111111", "positions_angstrom": [[1.367, 3.552, 9.388], [1.336, 5.545, 11.151], [6.829, 4.946, 9.941], [4.969, 4.509, 12.989], [2.68, 0.043, 7.592], [1.785, 3.06, 7.891], [7.221, 2.867, 6.276], [6.538, 1.079, 14.131], [6.613, 8.608, 11.547], [1.906, 1.447, 7.824], [6.682, 0.641, 11.523], [5.122, 8.483, 12.153], [5.672, 4.278, 8.98], [10.001, 3.255, 16.411], [5.11, 7.158, 13.064], [3.459, 10.0, 8.939], [4.63, 1.798, 16.658], [0.466, 3.497, 6.966], [2.461, 7.602, 8.918], [0.037, 4.624, 15.811], [6.526, 1.433, 5.875], [0.918, 8.473, 13.808], [8.234, 2.994, 7.628], [7.453, 9.858, 10.922], [9.153, 5.465, 6.899], [5.818, 5.791, 12.536], [7.718, 2.067, 14.703], [6.089, 9.77, 7.109], [8.993, 9.859, 11.324], [5.719, 0.799, 12.801], [8.081, 5.749, 9.217], [10.342, 8.983, 11.143], [2.869, 3.268, 13.686], [5.876, 3.805, 6.489], [0.667, 4.322, 14.354], [0.823, 9.299, 12.378], [5.95, 5.934, 10.916], [1.72, 3.998, 10.876], [10.291, 7.312, 8.212], [7.688, 7.738, 7.687], [4.943, 3.433, 7.8], [0.946, 3.067, 11.953], [8.811, 6.591, 8.019], [9.366, 3.856, 6.746], [3.839, 0.305, 6.445], [3.918, 8.464, 11.079], [5.399, 0.698, 6.841], [3.316, 3.762, 11.099], [9.583, 5.03, 12.265], [7.268, 5.5, 13.178], [4.897, 9.84, 13.115], [0.138, 6.217, 12.031], [8.177, 4.314, 12.5], [5.242, 8.067, 8.899], [7.514, 3.926, 11.038], [0.727, 6.9, 13.362], [3.756, 8.474, 9.47], [8.5, 3.417, 5.357], [6.584, 8.789, 8.276], [4.662, 1.919, 12.412], [9.936, 7.402, 11.164], [1.533, 9.385, 7.296], [3.312, 3.668, 7.589], [7.314, 9.8, 9.325], [8.886, 1.06, 15.224], [0.505, 9.265, 9.689], [5.182, 1.82, 8.032], [1.261, 3.023, 13.547], [8.262, 3.013, 13.461], [3.964, 3.362, 12.525], [1.046, 8.33, 8.475], [2.404, 8.614, 14.393], [7.919, 9.511, 22.976], [4.421, 0.446, 24.503], [6.248, 3.708, 18.733], [0.907, 0.0, 19.02], [0.944, 9.255, 20.791], [4.428, 5.298, 19.225], [7.853, 9.236, 20.752], [4.46, 9.258, 20.808], [9.656, 2.555, 20.387], [9.667, 5.379, 22.694], [0.915, 4.26, 22.98], [2.669, 0.123, 22.691], [2.668, 5.37, 22.685], [7.914, 1.435, 20.665], [9.669, 0.128, 22.683], [2.585, 3.868, 18.815], [0.866, 5.287, 19.213], [6.169, 6.846, 24.076], [0.917, 0.445, 24.504], [2.699, 6.356, 18.887], [4.364, -0.014, 19.214], [0.915, 2.887, 24.454], [0.916, 6.721, 20.643], [9.694, 3.989, 19.016], [4.414, 2.888, 24.458], [7.998, 5.244, 19.207], [2.667, 2.844, 22.498], [2.505, 2.46, 16.256], [6.192, 2.475, 20.404], [7.916, 5.698, 24.51], [4.468, 4.698, 17.028], [0.991, 3.993, 20.837], [5.116, 8.688, 15.925], [0.913, 1.442, 20.536], [9.668, 8.102, 22.497], [6.168, 8.1, 22.493], [6.18, 7.774, 20.397], [9.669, 6.849, 24.082], [4.418, 5.697, 24.499], [4.414, 6.741, 20.678], [9.669, 2.852, 22.496], [4.437, 3.978, 20.763], [2.669, 6.843, 24.072], [2.668, 8.096, 22.489], [9.67, 1.595, 24.078], [6.17, 0.127, 22.686], [6.169, 1.593, 24.081], [2.638, 2.534, 20.376], [6.026, 8.937, 18.683], [7.92, 0.445, 24.504], [0.918, 9.51, 22.975], [2.669, 1.593, 24.082], [9.696, 7.858, 20.368], [6.169, 6.293, 18.932], [7.918, 8.14, 24.449], [2.653, 7.853, 20.349], [4.418, 8.138, 24.447], [7.92, 2.887, 24.451], [4.418, 4.255, 22.979], [6.169, 5.375, 22.688], [7.919, 4.262, 22.981], [2.712, 1.157, 18.8], [9.682, 6.45, 18.824], [7.953, 6.711, 20.642], [0.921, 8.139, 24.448], [4.42, 9.509, 22.975], [4.394, 1.434, 20.657], [7.995, -0.013, 19.123], [0.92, 5.698, 24.505], [0.809, 1.645, 14.163], [6.163, 2.848, 22.5], [7.849, 5.271, 17.082], [8.319, 6.137, 16.308], [2.743, 4.15, 16.981], [0.142, 1.671, 15.836], [7.908, 9.805, 17.043], [7.037, 3.013, 15.79], [6.16, 0.996, 18.884], [3.492, 1.621, 16.112], [0.428, 0.172, 16.862], [7.823, 3.97, 20.822], [3.869, 9.409, 14.95], [3.234, 0.599, 15.41], [9.416, 5.854, 15.619], [5.777, 3.356, 16.978], [7.809, 7.284, 16.116], [1.207, 5.161, 16.846], [10.187, 8.838, 14.773], [9.59, 1.199, 18.848], [9.431, 9.838, 16.039], [2.682, 9.184, 18.835], [6.565, 8.542, 16.92], [9.728, 9.188, 18.89]]}, "run_times": ["melt and quench of 2 cells with the learned potential PET-MAD, 64 runs (165 atoms): 2,053 to 5,381 s each on 4 vCPUs (AMD EPYC, Intel Xeon).", "r²SCAN relaxation, 126 runs (165 atoms): 139 to 1,157 s each on 16 vCPUs (AMD EPYC, Intel Xeon).", "HSE06 single point, 4 runs (165 atoms): 400 to 751 s each on 16 vCPUs (AMD EPYC, Intel Xeon)."]}